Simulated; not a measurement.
{"formula": "LuIn(BO3)2", "space_group": "R-3", "property": "orbital make-up of the electronic states", "method": {"name": "r²SCAN, with Löwdin's projections of the states", "program": "our DFT code", "known_error": "In our tests on 61 crystals, our DFT code and VASP agreed within 0.05 eV on a centre and 1 point on a share nine times in ten, but another choice of orbitals often changes a share by 10 to 60% of itself, and typically moves a centre by 0.1 eV, or by 0.3 for an early metal's d and 0.7 for a metal's p."}, "notes": ["Our DFT code projects the states on free atoms' orbitals, made orthogonal by Löwdin's method, and our own script averages over energy, so counts and shares are approximate.", "A shell's centre is the mean energy of the middle 80% of its filled states, over all its element's atoms, and its marks are the means around their 10% and 90% points. Its count includes its share of the bonds, so a formally empty shell has one too.", "What a shell has below the lowest energy that is counted, as in the 2s bands of N, O and F, is left out, so its count can be short.", "Energies are from the valence-band top, and states are counted down to −12 eV, or −17 for In 5s. A shell may have gaps between its marks, so its centre is a mean and needn't be a level. Weight in a distant band can pull a mark far out, and the centre too.", "The shares of the highest filled and the lowest empty state are means over any states that are degenerate with them. Those within 0.3 eV can differ, since a flatter band nearby can outweigh that state.", "The d shell of Lu is wide enough to take in part of the neighbours' states, so its weight in the filled states can be too high.", "r²SCAN puts Lu's filled 4f levels too high, so their centre is too shallow, and their share of the highest filled states can be too high.", "These states are calculated without spin–orbit coupling, which would split In 5p and Lu 4f.", "The remaining notes are on the crystal's structure and ground state.", "The gap in r²SCAN is typically 20 to 30% too narrow, by our tests."], "caution": "Some of these results are doubtful; see the notes after them.", "structure": {"cell": {"a": 4.876, "c": 15.858}, "sites": [["Lu", "3a", 0, 0, 0], ["In", "3b", 0, 0, 0.5], ["B", "6c", 0, 0, 0.2466], ["O", "18f", -0.004, 0.2805, 0.7519]], "relaxed_in": "r²SCAN", "starting_structure": "a calculated one, made by putting other elements into a structure from the Materials Project or the Crystallography Open Database and relaxing it with the learned potential PET-OMat"}, "values": {"filled_shells": {"Lu 5d": {"electrons_per_atom": 1.1, "centre_eV": -3.34, "lower_mark_eV": -5.9, "upper_mark_eV": -1.1}, "Lu 4f": {"electrons_per_atom": 14.0, "centre_eV": -1.79, "lower_mark_eV": -2.2, "upper_mark_eV": -1.3}, "In 5s": {"electrons_per_atom": 0.5, "centre_eV": -5.53, "lower_mark_eV": -6.8, "upper_mark_eV": -2.4}, "In 5p": {"electrons_per_atom": 0.7, "centre_eV": -4.02, "lower_mark_eV": -6.0, "upper_mark_eV": -1.6}, "B 2p": {"electrons_per_atom": 1.0, "centre_eV": -4.46, "lower_mark_eV": -5.6, "upper_mark_eV": -2.6}, "O 2p": {"electrons_per_atom": 4.9, "centre_eV": -2.79, "lower_mark_eV": -5.7, "upper_mark_eV": -0.6}}, "shares_within_0.3_eV_of_the_valence_band_top_percent": {"O 2p": 90, "Lu 4f": 6, "Lu 5d": 1, "the rest": 2}, "shares_within_0.3_eV_of_the_conduction_band_bottom_percent": {"In 5s": 38, "O 2p": 11, "B 2p": 2, "In 5p": 1, "the rest": 48}, "shares_of_the_highest_filled_state_percent": {"O 2p": 91, "Lu 4f": 6, "the rest": 2}, "shares_of_the_lowest_empty_state_percent": {"In 5s": 36, "O 2p": 9, "B 2p": 1, "the rest": 54}}, "ground_state": {"method": "r²SCAN", "program": "our DFT code", "energy_above_hull_meV_per_atom": 6, "magnetic_order": "none"}, "notes_on_the_results": {"notes": ["The rest of the states lies in shells that aren't named, such as most elements' outer s, or in no orbital, as between the atoms. At the conduction-band bottom it is so large that the named shells are a poor description. Most metals' empty p shells aren't projected on, so their neighbours' counts and shares take in part of that weight."]}, "run_times": {"this_property": ["Our DFT code, r²SCAN single point with density of states (10 atoms, 6×6×6 k-mesh, 14×14×14 k-mesh for the density of states): 16 s on 16 vCPUs (Intel Xeon)."]}}